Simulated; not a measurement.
{"material": "MnAs on GaN(0001)", "family": "contacts to nitride semiconductors", "design": {"semiconductor": "GaN", "face": "(0001)", "contact": "MnAs"}, "method": "Our DFT code. The contact is strained by up to 7% to fit the semiconductor's face, in up to eight orientations. For each, the learned potential PET-MAD searches where the two crystals end and how their outer atoms lie. Cells are ranked by its interface energy plus its energy for straining 1 nm of the contact. The lowest four, of those within 0.4 J/m² of the lowest, are relaxed in r²SCAN with PAW at 480 eV. Each alternates semiconductor and contact, with no vacuum and two interfaces, which are searched separately. Unless the face is polar, its barrier is the mean of the two. The electrostatic potential in the semiconductor's middle places the bulk's HSE06 band edges against r²SCAN's Fermi level, and the result is the mean over the cells. A cell's k-mesh is shifted to leave out the zone's centre and its other high-symmetry points, so that r²SCAN's narrow gap holds the Fermi level back less. VASP supplied the edges' small steps from the k-mesh to the true extrema, and the valence edge's rise by spin–orbit coupling.", "check_against_measurements": {"summary": "This method failed its comparison with measurements on such contacts. Against published electron barriers of 13 contacts on GaN and AlN, it was 1.16 eV off (root mean square), though studies of n-type and p-type layers differ by more than that among themselves. Within one study, the difference between two contacts was 1.00 eV off, which is worse than the 0.42 eV of predicting none. AlGaN₂, BN, most compounds and interface energies are unchecked. That comparison came before the search was made to favour stoichiometric faces, and a rerun of most of its cases was still worse than predicting none. The calculated gaps of GaN and AlN are 3.15 and 5.61 eV, against a measured 3.43 (Liu et al., MRS Proceedings) and 6.02 (Physical Review B 82, 075208, 2010). So these values are this method's, and aren't known to be a real contact's.", "properties": {}}, "no_result": "1 of its 1 cells gave no result, as their electrons didn't reach self-consistency, their distances or energies were impossible, or their runs were lost.", "run_times": ["structure search with the learned potential PET-MAD (110 atoms): 471 s on 16 vCPUs (AMD EPYC)."]}